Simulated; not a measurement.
{"formula": "AgSbS2", "space_group": "C2/c", "property": "elastic stiffness", "method": {"name": "r²SCAN, from the stresses under strains of about 1% with the atoms relaxed, at 0 K", "program": "dft", "known_error": "In our tests of r²SCAN on semiconductors and insulators without moments, the bulk modulus was typically 6% from the measured one (167 crystals), and the shear modulus 4%, mostly too high (57)."}, "notes": ["The constants are the independent ones, in Voigt's notation, with x along a and y in the plane of a and b.", "The first three moduli are a polycrystal's, as Hill's means of Reuss's and Voigt's bounds, and they give the sound speeds and the Debye temperature. The hydrostatic bulk modulus is a single crystal's, in the limit of zero pressure. The minimum conductivity is Cahill's estimate of what vibrations alone would carry in the same solid fully disordered, at high temperature, and isn't the crystal's.", "An elastically stable crystal can still have unstable vibrations.", "The values leave out spin–orbit coupling.", "The remaining notes are on the crystal's structure and ground state.", "r²SCAN puts Cu's and Ag's filled d levels too high, so such a compound's gap is typically 0.6 to 1.1 eV too narrow, and can close."], "caution": "The crystal's structure or ground state is in some doubt; see the notes after the results.", "structure": {"cell": {"a": 12.797, "b": 4.626, "c": 13.273, "beta": 98.65}, "sites": [["Ag", "4a", 0, 0, 0], ["Ag", "4e", 0, 0.4914, 0.25], ["Sb", "8f", 0.2452, 0.0246, 0.8723], ["S", "8f", 0.1088, 0.3074, 0.4142], ["S", "8f", 0.1439, 0.1524, 0.699]], "relaxed_in": "r²SCAN", "starting_structure": "a calculated one from the Materials Project"}, "values": {"bulk_modulus_GPa": 25.7, "shear_modulus_GPa": 10.9, "young_modulus_GPa": 28.7, "poisson_ratio": 0.31, "elastically_stable": true, "elastic_constants_GPa": {"C11": 52.5, "C12": 21.8, "C13": 24.3, "C22": 25.1, "C23": 18.1, "C33": 48.1, "C44": 10.6, "C55": 11.6, "C66": 16.4, "C15": -7.0, "C25": -1.6, "C35": -5.4, "C46": -2.1}, "density_g_per_cm3": 5.02, "hydrostatic_bulk_modulus_GPa": 23.1, "bulk_modulus_bounds_GPa": [23.1, 28.2], "shear_modulus_bounds_GPa": [10.0, 11.8], "universal_anisotropy_index": 1.1, "bulk_over_shear_modulus": 2.35, "young_moduli_along_x_y_z_GPa": [29.6, 14.0, 32.1], "linear_compressibilities_along_x_y_z_per_TPa": [3.51, 31.4, 8.35], "longitudinal_sound_speed_km_per_s": 2.83, "transverse_sound_speed_km_per_s": 1.47, "mean_sound_speed_km_per_s": 1.65, "debye_temperature_K": 170, "minimum_lattice_thermal_conductivity_W_per_m_K": 0.38}, "measured": ["Measured: density 5.25 g/cm³ (miargyrite).", "Measured: density 5.29 g/cm³ (miargyrite, X-ray density from unit cell).", "Measured: density 5.29 g/cm³ (miargyrite, calculated from X-ray cell)."], "ground_state": {"method": "r²SCAN", "program": "dft", "energy_above_hull_meV_per_atom": 0, "magnetic_order": "none"}, "notes_on_the_results": {"notes": ["The remaining notes are on the crystal's structure and ground state.", "The crystal's relaxation began in space group Cc with 16 atoms in the primitive cell, and ended within 0.03 Å of the higher symmetry of space group C2/c.", "Learned potentials relaxed some other structures of this formula and put them higher, and DFT didn't calculate them, so one may still be lower."]}, "run_times": {"this_property": ["r²SCAN relaxation in a fixed cell for the elastic constants, 9 runs (16 atoms, 60 k-points): from 10 s (1 step) to 66 s (7 steps) on 16 vCPUs, summing to 6.0 min."]}}